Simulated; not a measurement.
{"series": "Splitting the dimer of GaIZ2, in the gas", "what_changes": "the ligand Z", "about": "These values are gathered from the members' own records, and the series may have further members that aren't given here. A pair of members is compared in the methods that have both. The methods disagree on it if two put it in opposite orders, each by more than any stated margin, and it's otherwise too close to tell if one is within that margin. Signs are counted likewise. A percentage is null where the mean size is within the margin. Agreement between methods doesn't show that they're right.", "quantities": [{"quantity": "the reaction's enthalpy at 298 K, in kJ/mol", "methods_and_checks": ["Single points, in Gaussian bases, on PBE0-D3(BJ) structures, with shared vibrational and spin–orbit terms. CCSD(T) is in a triple-zeta basis, with MP2's correction to quadruple zeta. A member may never have been made. The check that follows covers only the members that are marked as within it. On 20 measured enthalpies of splitting dimers (halides of Li, Na, K, Al, Ga, In, Sn and Fe, and Al2Me6), ωB97M-V is off by a mean of 5 kJ/mol (3.1%), and passes the marks that were set beforehand."], "members": [{"member": "GaH2I (Z = H)", "note": "The dimer is bridged by 2 I.", "ωB97M-V": 91.8, "PBE0-D3(BJ)": 99.8, "r²SCAN-D4": 97.5, "ωB97M(2)": 92.8, "CCSD(T)": 94.4}, {"member": "GaMe2I (Z = Me)", "note": "It's within the check. The dimer is bridged by 2 I.", "ωB97M-V": 92.1, "PBE0-D3(BJ)": 97.6, "r²SCAN-D4": 93.6, "ωB97M(2)": 93.1, "CCSD(T)": 95.8}, {"member": "GaCl2I (Z = Cl)", "note": "It's within the check. The dimer is bridged by 2 Cl.", "ωB97M-V": 90.6, "PBE0-D3(BJ)": 92.4, "r²SCAN-D4": 91.1, "ωB97M(2)": 92.3, "CCSD(T)": 91.1}], "agreement": {"margin": 4.0, "all methods": {"on_each_member's_sign": {"agree": 3, "disagree": 0}, "on_each_pair's_order": {"agree": 0, "disagree": 0, "too_close_to_tell": 3}}, "PBE0-D3(BJ) against ωB97M-V": {"on_each_member's_sign": {"agree": 3, "disagree": 0}, "on_each_pair's_order": {"agree": 0, "disagree": 0, "too_close_to_tell": 3}, "mean_difference": 5.1, "mean_absolute_difference_as_percent_of_the_mean_size": 5.6, "mean_absolute_difference_in_changes_between_members_as_percent_of_their_mean_size": null}, "r²SCAN-D4 against ωB97M-V": {"on_each_member's_sign": {"agree": 3, "disagree": 0}, "on_each_pair's_order": {"agree": 0, "disagree": 0, "too_close_to_tell": 3}, "mean_difference": 2.57, "mean_absolute_difference_as_percent_of_the_mean_size": 2.8, "mean_absolute_difference_in_changes_between_members_as_percent_of_their_mean_size": null}, "ωB97M(2) against ωB97M-V": {"on_each_member's_sign": {"agree": 3, "disagree": 0}, "on_each_pair's_order": {"agree": 0, "disagree": 0, "too_close_to_tell": 3}, "mean_difference": 1.23, "mean_absolute_difference_as_percent_of_the_mean_size": 1.3, "mean_absolute_difference_in_changes_between_members_as_percent_of_their_mean_size": null}, "CCSD(T) against ωB97M-V": {"on_each_member's_sign": {"agree": 3, "disagree": 0}, "on_each_pair's_order": {"agree": 0, "disagree": 0, "too_close_to_tell": 3}, "mean_difference": 2.27, "mean_absolute_difference_as_percent_of_the_mean_size": 2.5, "mean_absolute_difference_in_changes_between_members_as_percent_of_their_mean_size": null}}}]}